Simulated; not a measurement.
{"formula": "C6H16B10", "space_group": "P-1", "property": "Bader charges", "method": {"name": "r²SCAN+rVV10, with Bader's analysis of the density", "program": "our DFT code", "known_error": "In our tests on over 100 crystals, our DFT code's and VASP's mean charges of an element differed by 0.01 e in the median, and by about 0.3 e at most, in perchlorates, where our DFT code's match a calculation with all the electrons."}, "notes": ["Sites are numbered by element in the order of the structure's list, and are given only where an element's atoms differ by 0.05 e or more.", "A Bader charge is not an oxidation state: in a salt it's usually smaller, and in an alloy it also counts how the atoms share the space.", "Our own script averages the atoms' charges, and gives any maximum of the density on a bond between two like atoms of a non-metal or metalloid to those atoms.", "The remaining notes are on the crystal's structure and ground state.", "In a crystal of molecules, the gap in r²SCAN+rVV10 was typically 35 to 45% narrower than by G₀W₀ in our tests."], "values": {"mean_charges_e": {"C": -0.44, "H": -0.35, "B": 0.83}, "charges_of_unlike_sites_e": {"C1": -0.01, "C2": -0.02, "C3": 0.0, "C4": -1.32, "C5": 0.04, "C6": -1.32, "H1": 0.09, "H2": -0.6, "H3": -0.6, "H4": 0.04, "H5": 0.07, "H6": -0.6, "H7": 0.05, "H8": 0.04, "H9": -0.6, "H10": 0.08, "H11": -0.61, "H12": -0.6, "H13": -0.6, "H14": -0.61, "H15": -0.6, "H16": -0.6, "B1": 0.91, "B2": 1.03, "B3": 0.65, "B4": 0.92, "B5": 0.92, "B6": 0.62, "B7": 1.03, "B8": 0.64, "B9": 0.92, "B10": 0.64}, "mean_basin_volumes_Å3": {"C": 9.9, "H": 9.6, "B": 5.9}}, "structure": {"cell": {"a": 6.937, "b": 7.784, "c": 11.476, "alpha": 75.28, "beta": 85.73, "gamma": 69.1}, "sites": [["C", "2i", 0.015, 0.2699, 0.1756], ["C", "2i", 0.0514, 0.3609, 0.2511], ["C", "2i", 0.1343, 0.6571, 0.927], ["C", "2i", 0.1532, 0.0661, 0.2059], ["C", "2i", 0.217, 0.2423, 0.3455], ["C", "2i", 0.2914, 0.0463, 0.321], ["H", "2i", 0.0307, 0.4903, 0.7533], ["H", "2i", 0.0479, -0.0256, 0.6078], ["H", "2i", 0.0573, 0.1215, 0.8226], ["H", "2i", 0.055, 0.6803, 1.0107], ["H", "2i", 0.1574, 0.2378, 0.4368], ["H", "2i", 0.1656, 0.592, 0.411], ["H", "2i", 0.2206, 0.5062, 0.9388], ["H", "2i", 0.2438, 0.7323, 0.9128], ["H", "2i", 0.2546, 0.977, 0.0111], ["H", "2i", 0.3434, 0.297, 0.3384], ["H", "2i", 0.3119, 0.2447, 0.8677], ["H", "2i", 0.3289, 0.0815, 0.6442], ["H", "2i", 0.3588, 0.8199, 0.5223], ["H", "2i", 0.369, 0.5611, 0.1659], ["H", "2i", 0.3709, 0.4768, 0.6185], ["H", "2i", 0.4427, 0.18, 0.1315], ["B", "2i", 0.1026, 0.865, 0.2158], ["B", "2i", 0.1034, 0.9455, 0.3459], ["B", "2i", 0.2324, 0.7061, 0.3511], ["B", "2i", 0.29, 0.9241, 0.116], ["B", "2i", 0.3474, 0.8297, 0.4183], ["B", "2i", 0.3487, 0.6906, 0.2085], ["B", "2i", 0.4089, 0.0419, 0.1833], ["B", "2i", 0.4635, 0.1982, 0.811], ["B", "2i", 0.4655, 0.1112, 0.6815], ["B", "2i", 0.5006, 0.6682, 0.3341]], "relaxed_in": "r²SCAN+rVV10", "starting_structure": "a measured one from the Crystallography Open Database"}, "ground_state": {"method": "r²SCAN+rVV10", "program": "our DFT code", "energy_above_hull_meV_per_atom": 102, "magnetic_order": "none"}, "notes_on_the_results": {"notes": ["The basins leave out 3% of the cell, where the density is under 0.001 electrons per bohr³.", "The remaining notes are on the crystal's structure and ground state.", "Its volume ends 8% smaller than in the measured structure from which it began. The calculation leaves out thermal and zero-point expansion."]}, "run_times": {"this_property": ["Our DFT code, r²SCAN+rVV10 single point with Bader charges (64 atoms, 80 k-points): 43 s on 16 vCPUs (AMD EPYC)."]}}